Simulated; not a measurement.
{"formula": "YCo3O6", "space_group": "C2/m", "property": "Seebeck coefficient against doping and temperature", "of": {"carriers": "electrons"}, "method": {"name": "Boltzmann equation at a constant relaxation time, on r²SCAN+U's bands with spin–orbit coupling", "program": "The DFT code and BoltzTraP2 26.3.1", "known_error": "In our only tests with gaps over 1 eV in r²SCAN, on three oxides and TiCoSb, whose gaps reach 2.2 eV, it fell short of all 14 measured coefficients, typically by a third."}, "notes": ["BoltzTraP2 interpolated the bands from 368 k-points that symmetry leaves distinct, and misses further points near the edges by about 1 meV.", "Each mass is that of one parabolic band with as many electrons and the same conductivity or Seebeck coefficient.", "The values without an axis are for grains of all orientations side by side. In so low a symmetry the axes are the conductivity's principal ones, which are found anew at each doping and temperature.", "While one sign of carrier conducts, the coefficient depends on how the relaxation time changes with energy, and not on its length. The second set of values has scattering in proportion to the density of states, which in doped crystals missed measurements by more, nearly always falling short, and sometimes had the wrong sign.", "Doping only moves the Fermi level in the static crystal's bands, which is crude at 10²¹ per cm³. Phonon drag and polarons are left out, and whether the crystal can be so doped or so heated isn't calculated.", "The remaining notes are on the crystal's structure and ground state.", "In a compound of low-spin Fe, Co or Ni without moments, the gap in r²SCAN+U can be too wide as well as too narrow."], "caution": "Some of these results are doubtful; see the notes after them.", "structure": {"cell": {"a": 4.877, "b": 8.441, "c": 5.483, "beta": 107.16}, "sites": [["Y", "2a", 0, 0, 0], ["Co", "2d", 0, 0.5, 0.5], ["Co", "4h", 0, 0.1685, 0.5], ["O", "4i", 0.2269, 0, 0.6914], ["O", "8j", 0.2325, 0.335, 0.6935]], "relaxed_in": "r²SCAN+U (U = 2.3 eV on Co)", "starting_structure": "a guess, made by putting other elements into another crystal's structure, and relaxing or resizing it with learned potentials"}, "values": {"net_doping_per_cm3": [1e+18, 1e+19, 1e+20, 1e+21], "seebeck_coefficient_microvolt_per_K": {"300 K": [-683, -485, -291, -125], "600 K": [-788, -590, -393, -205], "900 K": [-842, -643, -445, -251]}, "seebeck_coefficient_with_scattering_by_density_of_states_microvolt_per_K": {"300 K": [-596, -398, -212, -54], "600 K": [-705, -506, -310, -125], "900 K": [-767, -569, -371, -179]}, "seebeck_coefficient_by_axis_microvolt_per_K": {"best conducting": {"300 K": [-684, -486, -294, -136], "600 K": [-800, -602, -405, -219], "900 K": [-851, -653, -455, -260]}, "second": {"300 K": [-682, -484, -288, -109], "600 K": [-771, -572, -375, -185], "900 K": [-828, -630, -432, -238]}, "third": {"300 K": [-682, -484, -291, -127], "600 K": [-788, -590, -392, -204], "900 K": [-839, -641, -443, -248]}}, "conductivity_over_relaxation_time_1e18_per_ohm_m_s": {"300 K": [0.021, 0.21, 2.1, 18], "600 K": [0.015, 0.15, 1.5, 13], "900 K": [0.011, 0.11, 1.1, 9.9]}, "conductivity_over_relaxation_time_by_axis_1e18_per_ohm_m_s": {"best conducting": {"300 K": [0.027, 0.27, 2.6, 24], "600 K": [0.02, 0.2, 2.0, 19], "900 K": [0.015, 0.15, 1.5, 14]}, "second": {"300 K": [0.021, 0.21, 2.1, 18], "600 K": [0.014, 0.14, 1.4, 12], "900 K": [0.009, 0.09, 0.89, 8.2]}, "third": {"300 K": [0.016, 0.16, 1.5, 13], "600 K": [0.011, 0.11, 1.1, 9.8], "900 K": [0.0078, 0.078, 0.77, 7.2]}}, "fermi_level_above_the_conduction_band_bottom_eV": {"300 K": [-0.13, -0.07, -0.01, 0.08], "600 K": [-0.34, -0.22, -0.1, 0.03], "900 K": [-0.58, -0.41, -0.23, -0.04]}, "conductivity_mass_in_electron_masses": {"300 K": [1.3, 1.3, 1.3, 1.5], "600 K": [1.9, 1.9, 1.9, 2.1], "900 K": [2.6, 2.7, 2.7, 2.9]}, "seebeck_mass_in_electron_masses": {"300 K": [4.3, 4.4, 4.4, 4.7], "600 K": [4.9, 4.9, 4.9, 5.0], "900 K": [4.9, 4.9, 4.9, 4.9]}, "highest_power_factor_over_relaxation_time_1e10_W_per_m_K2_s": {"300 K": 29, "600 K": 56, "900 K": 62}, "doping_at_that_power_factor_per_cm3": {"300 K": 8e+20, "600 K": 1e+21, "900 K": 1e+21}, "seebeck_coefficient_at_that_power_factor_microvolt_per_K": {"300 K": -141, "600 K": -205, "900 K": -251}, "gap_of_these_bands_eV": 2.82}, "ground_state": {"method": "r²SCAN+U", "program": "dft", "energy_above_hull_meV_per_atom": 20, "magnetic_order": "none"}, "notes_on_the_results": {"notes": ["The bands have a gap of 2.82 eV, against a gap of 2.83 eV without spin–orbit coupling.", "Within 0.3 eV of their bottom, the conduction bands have minima at a point near k = (0.49, 0.01, −0.46) (2 valleys), at a point near k = (0.25, 0.73, 0.22) (4 valleys, 0.01 eV higher), at a point near k = (0, 0.44, 0) (2 valleys, 0.13 eV higher), at a point near k = (0.6, 0.33, −0.33) (4 valleys, 0.19 eV higher) and further off at other points. Here k is in the reciprocal axes of the conventional cell. Valleys with a barrier of under 15 meV between them count as one.", "The highest power factor is sought among the dopings of 10¹⁷ to 10²¹ per cm³ that give the coefficient the carriers' own sign, and leave the Fermi level within 0.5 eV of the gap. At 600 and 900 K it is still rising at one of those limits."]}, "run_times": {"this_property": ["r²SCAN+U+SOC single point with band energies, 2 runs (10 atoms, 100 k-points): 14 s (bands at 107 k-points) and 42 s (bands at 301 k-points) on 16 vCPUs.", "BoltzTraP2, band interpolation and Boltzmann transport (10 atoms, 15 bands, 368 irreducible k-points): 10 s on 4 vCPUs (AMD EPYC).", "BoltzTraP2, band interpolation and search for valleys (10 atoms, 15 bands, 368 irreducible k-points): 3 s on 4 vCPUs (AMD EPYC).", "Together these used 16 vCPU-minutes."]}}